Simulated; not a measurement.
{"formula": "Na6HCl5", "space_group": "C2/m", "property": "spin–orbit splittings at the band edges", "method": {"name": "r²SCAN with spin–orbit coupling", "program": "dft", "known_error": "In our tests on 11 semiconductors with no atom heavier than tellurium, r²SCAN's split-off energies were typically 5% under the measured ones (in Carrier and Wei, arXiv:cond-mat/0403409), while its gaps are usually too narrow, and its spin splittings have had only one test against measurement (Sakano et al., arXiv:1205.3005)."}, "notes": ["The bands, and so the gap, were made self-consistent with spin–orbit coupling, with no atom moved.", "The crystal has an inversion, which with time reversal keeps every level twofold, so no band's spins are split.", "Coordinates of k are in the reciprocal axes of the conventional cell.", "The remaining notes are on the crystal's structure and ground state.", "The gap in r²SCAN is typically 20 to 30% too narrow, by our tests."], "values": {"r²SCAN_gap_without_the_coupling_eV": 5.36, "r²SCAN_gap_with_the_coupling_eV": 5.36, "valence_top_at": "zone-boundary point k = (0, 1, 0.5)", "conduction_bottom_at": "near k = (0, 0.5, 0)", "valence_spin_splitting_meV": 0, "valence_spin_splitting_coefficient_α_eV_Å": 0, "conduction_spin_splitting_meV": 0, "conduction_spin_splitting_coefficient_α_eV_Å": 0}, "structure": {"cell": {"a": 6.765, "b": 11.719, "c": 6.756, "beta": 109.48}, "sites": [["Na", "4i", 0.2362, 0, 0.7604], ["Na", "8j", 0.2399, 0.1589, 0.2425], ["H", "2a", 0, 0, 0], ["Cl", "2d", 0, 0.5, 0.5], ["Cl", "4g", 0, 0.3332, 0], ["Cl", "4h", 0, 0.1676, 0.5]], "relaxed_in": "r²SCAN", "starting_structure": "a calculated one from the Alexandria database"}, "ground_state": {"method": "r²SCAN", "program": "dft", "energy_above_hull_meV_per_atom": 21, "magnetic_order": "none"}, "notes_on_the_results": {"notes": ["Without the coupling, neither edge is a threefold level that lies clear of the other bands, so no split-off energy is given."]}, "run_times": {"this_property": ["r²SCAN+SOC single point with band energies (12 atoms, 36 k-points, with a search for the band edges over many further k-points): 9 s on 16 vCPUs (Intel Xeon)."]}}